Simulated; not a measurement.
{"fragment": "Co", "formula": "Co", "covered_by": "Cl*, 6 in the cell, or 6.6 a nm²", "face": "CoAl(110)", "about": "Part of a network of reactions for the thermal atomic layer deposition of CoAl on itself. The slab was cut from the crystal at rev-vdW-DF2's lattice (a = 2.839 Å), and is 6.2 Å thick, with its lowest 50% of atoms held and Al and Co outermost. It's the face that NiAl and RhAl have lowest in rev-vdW-DF2, and its surface energy is 5% above that of CoAl's own lowest, (210), at the middle of the film's range of chemical potentials. In rev-vdW-DF2's tests of this slab with Cl, CO and an adatom, a finer k-mesh than the energies' moved an energy of adsorption by up to 0.02 eV (0.8%), a wider cell (where the site was the same) by 0.006 eV (0.3%), and more held layers by 0.04 eV (1.9%), where the percentages are of those energies' mean size. The clean slab has no moment in rev-vdW-DF2, but r²SCAN+rVV10 has a magnetic state that is 41 meV an atom lower, which isn't used.", "method": "Plane-wave PAW DFT in our DFT code. rev-vdW-DF2 made the structures and vibrations, from starts that learned potentials proposed, and r²SCAN+rVV10, optB88-vdW and RPBE are single points on those structures. optB88-vdW is close kin to rev-vdW-DF2, so their agreement shows little. RPBE has no dispersion, so it binds large fragments too weakly, to the slab and to each other. A star marks what is adsorbed. Energies are electronic, with no zero-point energy unless they say so. PET-MAD ran with D3 dispersion. The slab is Al32Co32, with its lowest 32 atoms held, in a cell of 0.91 nm² by 22.5 Å, with a dipole correction. Its k-mesh is 2×2 shifted for structures and 3×3 shifted for energies, which are extrapolated from a Gaussian smearing of 0.2 eV. Each energy had a search for lower electronic states. rev-vdW-DF2's also tested for a magnet, and the other methods have spin only where it found one. In a bond or a structure the slab's atoms are marked (s) and the layer's (l), and z is from the slab's highest atom under the layer alone. Atoms count as bonded within 1.22 times the sum of their covalent radii plus 0.1 Å, and hollows of different stacking aren't told apart. Wavenumbers are with the slab held still, so by the reduced mass the stretch of a bond to one of its atoms is too low, by up to about half where that atom is much the lighter. The layer is held still too, so the stretch of a heavy atom's bond to one of its light atoms can be several times too low. The layer's copies are spectators, and whatever the equation names is added to them. Every structure has that same count, which stay whole on the slab but are arranged anew, and its energy is taken against the layer alone, as its own search arranged it, which needn't be the lowest way. What is added can squeeze the spectators into the rest of a small cell, which can cost more than on a wide face at this coverage. Only a metal atom that is added, bare or in a complex, may bond to spectators, and not if one of its ligands is their like. Any other bond to one counts as another species, and so as another step. Whether such a layer would form, or last at a process's temperature, isn't tested here.", "the_layer_alone_in_rev-vdW-DF2": {"copies_by_their_bonds": {"Cl to 2 Al and 1 Co": 2, "Cl to 1 Al and 2 Co": 2, "Cl to 1 Al and 1 Co": 2}}, "known_errors": ["Against 9 binding energies of H, O and small molecules on Ru, Rh and Ir, derived from measurements, the mean absolute error was 0.33 eV (29% of the mean size) in rev-vdW-DF2, 0.49 (43%) in r²SCAN+rVV10, 0.33 (29%) in optB88-vdW and 0.29 (25%) in RPBE. In rev-vdW-DF2, all of them were too strong. RPBE's error is mostly that of NH₃ and two alkanes, which it binds too weakly or not at all. In rev-vdW-DF2, 7 differences between them of over 0.2 eV (0.61 on average) were 25% off, and 100% had the right sign. So rev-vdW-DF2 missed our pass mark (0.2 eV and 25%, with differences under 50% off and 85% right in sign). Trends between faces are barely tested. No measured case had a halogen, a precursor or a large ligand, or was on Mo or a compound.", "That check is of clean faces. Among spectators only two values were checked, water's binding among O on Ru and CO's barrier to burning among O on Rh (with 0.44 of a layer, against the measured 0.5), and the mean absolute error was 0.18 eV (20% of the mean size) in rev-vdW-DF2, 0.33 (37%) in r²SCAN+rVV10, 0.18 (21%) in optB88-vdW and 0.27 (30%) in RPBE. These are too few for a pass.", "A lower arrangement may exist. A fragment that is no step's reactant has seldom had such a start.", "Of 161 random states and tops on covered faces, a search twice as long from another seed found one lower by over 0.1 eV for 29 (18%), by 1.12 eV at most, and only a higher one for 25. It found one for 1 of the 2 that had none.", "In 14 random cases with no spin in the narrower cells, VASP's r²SCAN+rVV10 gave the saddles' heights over their two ends within 0.008 eV of this program's on average (1.0% of their mean size), and 0.04 eV at worst."], "search": "The learned potential PET-MAD relaxed 72 starts, and then 32 changes to the lowest. Some were set aside, as a spectator rose out of contact with the slab (14 starts). Another learned potential relaxed the lowest again. DFT relaxed 4 of the proposed structures.", "reaction": "Co(solid) → Co*", "its_energy_eV": {"covered": {"rev-vdW-DF2": 0.88, "r²SCAN+rVV10": 1.16, "optB88-vdW": 0.84, "RPBE": 0.74, "range": "0.42 eV, 46% of their mean size (0.32 eV without RPBE)", "signs": "agree"}, "clean": {"rev-vdW-DF2": 0.96, "optB88-vdW": 0.91, "RPBE": 0.7}}, "rise_from_the_clean_face_eV": {"rev-vdW-DF2": -0.08, "optB88-vdW": -0.07, "RPBE": 0.04, "range": "0.12 eV, of values near zero (0.01 eV without RPBE)", "signs": "differ, but only by RPBE's"}, "in_rev-vdW-DF2": {"bonded": "Co to 2 Al and 2 Co; Co to a spectator's Cl (×2)", "bonded_on_the_clean_face": "Co to 2 Al and 2 Co", "bonds_to_the_slab_Å": {"Co1–Al(s)": [2.3, 2.3], "Co1–Co(s)": [2.57, 2.57]}, "bader_charge_e": -0.26, "work_function_eV": {"the_layer_alone": 5.31, "with_it": 5.29}, "moment_of_the_cell_μB": 1.14, "wavenumbers_cm-1": "170 205 281", "to_the_nearest_spectators_Å": ["Co1–Cl(l) 2.15", "Co1–Cl(l) 2.15", "Co1–Cl(l) 3.68"], "structure_Å": "Co1 0.00 0.00 1.58; Al(s) -0.88 -1.24 -0.16; Al(s) 0.88 1.23 -0.16; Co(s) 1.61 -1.14 -0.07; Co(s) -1.61 1.14 -0.07; Cl(l) -1.70 1.16 2.21; Cl(l) 1.70 -1.16 2.21; Cl(l) -1.06 -3.51 1.86"}, "notes": ["The solid metal has r²SCAN+rVV10's own change with spin, which is larger than rev-vdW-DF2's. So no energy against it is given in that method where the surface takes rev-vdW-DF2's."], "doubts": ["Some of these results are doubtful; see the notes after them."], "notes_on_the_results": {"doubts": ["Co* has a moment, but r²SCAN+rVV10 would make the whole slab a magnet. So that method ran without spin, and its energy includes rev-vdW-DF2's change with spin, of -0.02 eV.", "Co* has a moment in RPBE that differs from rev-vdW-DF2's by over 2 μB, so that energy may include the slab's own magnetism.", "Co* on the clean face has a moment, but r²SCAN+rVV10 would make the whole slab a magnet. So that method ran without spin, and its energy includes rev-vdW-DF2's change with spin, of -0.68 eV.", "Co* on the clean face has a moment in RPBE that differs from rev-vdW-DF2's by over 2 μB, so that energy may include the slab's own magnetism.", "Co* on the clean face had the program's warning on its electronic state: unconfirmed state."]}, "run_times": ["a search for a fragment's layers with the learned potential PET-MAD (80 atoms): 1,915 s on 16 vCPUs (AMD EPYC).", "anneals by molecular dynamics, and relaxations with a learned potential, and not DFT (70 atoms): 101 s on one shared H100.", "relaxations with a learned potential, and not DFT, 2 runs (70 to 71 atoms): 1 s each on one shared H100.", "rev-vdW-DF2 relaxation of a slab in our DFT code, 9 runs (70 to 71 atoms): 36 to 600 s each on 16 vCPUs (AMD EPYC, Intel Xeon).", "rev-vdW-DF2 single point on a slab in our DFT code, with a search for lower electronic states, 4 runs (70 to 71 atoms): 30 to 773 s each on 16 vCPUs (AMD EPYC, Intel Xeon).", "a search for a fragment's poses with the learned potential PET-MAD (65 atoms): 69 s on 16 vCPUs (AMD EPYC).", "a search for a fragment's poses among spectators with the learned potential PET-MAD (71 atoms): 269 s on 16 vCPUs (AMD EPYC).", "r²SCAN+rVV10 single point on a slab in our DFT code, with a search for lower electronic states, 2 runs (70 to 71 atoms): 139 to 248 s each on 16 vCPUs (AMD EPYC, Intel Xeon).", "optB88-vdW single point on a slab in our DFT code, with a search for lower electronic states, 2 runs (70 to 71 atoms): 33 to 891 s each on 16 vCPUs (AMD EPYC, Intel Xeon).", "RPBE single point on a slab in our DFT code, with a search for lower electronic states, 2 runs (70 to 71 atoms): 32 to 353 s each on 16 vCPUs (AMD EPYC, Intel Xeon).", "rev-vdW-DF2 force constants of an adsorbate by finite differences in our DFT code (71 atoms): 158 s on 16 vCPUs (AMD EPYC)."]}